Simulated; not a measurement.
{"formula": "ZrCl2", "space_group": "R3m", "property": "relaxed structure and ground state", "method": {"name": "revPBE", "program": "dft", "in_general": "The crystal is relaxed with density functional theory in a plane-wave PAW code, using revPBE, a GGA functional, with spin. DFT starts from a learned potential's guess (PET-MAD or PET-OMat) where that lies near the starting structure, and from the starting structure too where the guess goes far. A few collinear magnetic orders are tried wherever a moment survives, and the relaxation keeps the starting symmetry unless such an order lowers it. All this is at 0 K, for perfectly ordered crystals, without zero-point energy, spin–orbit coupling, a Hubbard U or long-range dispersion forces."}, "caution": "Some of these results are doubtful; see the notes after them.", "structure": {"cell": {"a": 3.441, "c": 26.313}, "sites": [["Zr", "3a", 0, 0, 0], ["Cl", "3a", 0, 0, 0.268], ["Cl", "3a", 0, 0, 0.3987]], "relaxed_in": "revPBE", "starting_structure": "a measured one from the Crystallography Open Database", "before_relaxation": {"space_group": "R3m", "cell": {"a": 3.382, "c": 19.38}, "sites": [["Zr", "3a", 0, 0, 0], ["Cl", "3a", 0, 0, 0.246], ["Cl", "3a", 0, 0, 0.421]]}}, "values": {"volume_Å3_per_atom": 29.98, "density_g_per_cm3": 2.99, "formation_energy_eV_per_atom": -1.598, "band_gap_eV": 0.97, "least_direct_gap_eV": 1.53, "magnetic_order": "none"}, "measured": ["Measured at an unlisted temperature: a = 3.382 Å and c = 19.380 Å (Vestnik Moskovskogo Universiteta, Khimiya 14, 67, 1973; COD 1530902). The relaxed volume is 40.5% larger. In the measured cell, the relaxed fractional coordinates put every atom within 0.43 Å of its measured place."], "notes_on_the_results": {"notes": ["Relaxed ZrCl₂: space group R3m, 3 atoms in the primitive cell, 29.98 Å³ per atom, 2.99 g/cm³", "Neighbours: Zr has 6 Cl at 2.63 Å and 6 Zr at 3.44 Å [ZrCl₆ trigonal prism]. Cl1 has 3 Zr at 2.63 Å. Cl2 has 3 Zr at 2.63 Å.", "The strongest bonds, judged by their lengths, form layers, and the shortest contact between those is Cl–Cl at 5.69 Å.", "DFT ends in this structure from a learned potential's guess, which lay near the starting structure.", "Formation energy: −1.598 eV per atom, from hcp Zr (space group P6_3/mmc) and Cl₂ molecules.", "Magnetism: no moments. No lower state came from starting with parallel or opposed spins.", "Band gap (revPBE): 0.97 eV, indirect, from a point near k = (0.33, 0.33, 0.5) to a point near k = (0.11, 0.11, 0). The least direct gap is 1.53 eV, at a point near k = (0.09, 0.09, 0). Here k is in the reciprocal axes of the conventional cell."], "on_the_method": {"caveats": ["Its layers, chains or molecules are all but unbound in this functional, so its volume probably depends on where the relaxation stopped."]}}, "run_times": {"this_calculation": ["revPBE single point, 3 runs: from 2 s (3 atoms, 100 k-points, light settings) to 10 s (6 atoms, 50 k-points, spin-polarised, light settings) on 4 vCPUs (Intel Xeon), summing to 19 s.", "revPBE relaxation, 3 runs (3 atoms): from 2 s (98 k-points, 2 steps) to 39 s (196 k-points, 23 steps) on 4 vCPUs (Intel Xeon), summing to 67 s.", "revPBE single point with band energies, 3 runs (3 atoms, 98 k-points): from 3 s (bands at 19 k-points) to 9 s (bands at 96 k-points) on 4 vCPUs (Intel Xeon), summing to 18 s.", "Together these used 6.9 vCPU-minutes."]}}